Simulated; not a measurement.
{"formula": "Li3Pa2USe6", "space_group": "C2/m", "property": "orbital make-up of the electronic states", "method": {"name": "r²SCAN, with Löwdin's projections of the states", "program": "our DFT code", "known_error": "In our tests on 61 crystals, our DFT code and VASP agreed within 0.05 eV on a centre and 1 point on a share nine times in ten, but another choice of orbitals often changes a share by 10 to 60% of itself, and typically moves a centre by 0.1 eV, or by 0.3 for an early metal's d and 0.7 for a metal's p."}, "notes": ["Our DFT code projects the states on free atoms' orbitals, made orthogonal by Löwdin's method, and our own script averages over energy, so counts and shares are approximate.", "A shell's centre is the mean energy of the middle 80% of its filled states, over all its element's atoms, and its marks are the means around their 10% and 90% points. Its count includes its share of the bonds, so a formally empty shell has one too.", "Energies are from the Fermi level, and states are counted down to −12 eV, or −17 for Pa 6d, U 6d and Se 4p. A shell may have gaps between its marks, so its centre is a mean and needn't be a level. Weight in a distant band can pull a mark far out, and the centre too.", "In reality the 5f states of Pa and U are much changed by spin–orbit coupling and by correlation, which are left out, so their figures are only a rough guide.", "Densities of states are of both spins, and are converged to about 5%, except beside narrow peaks and in dips. Those at the Fermi level are averaged over about 0.1 eV, so beside a steep edge they take in its tail.", "The rest of the states lies in shells that aren't named, such as most elements' outer s, or in no orbital, as between the atoms. Most metals' empty p shells aren't projected on, so their neighbours' counts and shares take in part of that weight.", "The d shells of Pa and U are wide enough to take in part of the neighbours' states, so their weight in the filled states and at the Fermi level can be too high.", "These states are calculated without spin–orbit coupling, which would split Se 4p.", "The remaining notes are on the crystal's structure and ground state.", "Few compounds of Pa have been made, so a missing competing phase is likelier than usual.", "A partly filled 5f shell has several states in r²SCAN, and a calculation can end in one that is up to 0.1 eV per atom above the lowest, with another gap and another ranking of the magnetic orders.", "The ground state's moments on protactinium and uranium are the spins alone, without the orbital moments that spin–orbit coupling brings. The real moments on protactinium and uranium, and their order, may be quite different, or they may vanish.", "r²SCAN puts the filled 5f levels of protactinium and uranium too high and the empty ones too low, which can close a gap.", "r²SCAN can give a metal moments that are too large, or that the real one lacks, and can choose the wrong order."], "caution": "The crystal's structure or ground state is in some doubt; see the notes after the results.", "structure": {"cell": {"a": 17.888, "b": 4.015, "c": 8.191, "beta": 104.34}, "sites": [["Li", "2a", 0, 0, 0], ["Li", "4i", 0.3318, 0, 0.6626], ["Pa", "4i", 0.3238, 0, 0.1447], ["U", "2c", 0, 0, 0.5], ["Se", "4i", 0.1577, 0, 0.1033], ["Se", "4i", 0.169, 0, 0.5886], ["Se", "4i", 0.5056, 0, 0.7606]], "relaxed_in": "r²SCAN", "starting_structure": "a calculated one from the Alexandria database"}, "values": {"filled_shells": {"Pa 6d": {"electrons_per_atom": 2.6, "centre_eV": null, "lower_mark_eV": null, "upper_mark_eV": -0.6}, "Pa 5f": {"electrons_per_atom": 1.8, "centre_eV": -1.03, "lower_mark_eV": -3.6, "upper_mark_eV": -0.1}, "U 6d": {"electrons_per_atom": 2.2, "centre_eV": null, "lower_mark_eV": null, "upper_mark_eV": -1.8}, "U 5f": {"electrons_per_atom": 3.1, "centre_eV": -0.87, "lower_mark_eV": -2.9, "upper_mark_eV": -0.4}, "Se 4p": {"electrons_per_atom": 4.6, "centre_eV": -3.75, "lower_mark_eV": -5.1, "upper_mark_eV": -2.7}}, "states_at_the_fermi_level_per_eV_per_atom": 0.38, "mean_states_per_eV_per_atom_in_ranges_from_the_fermi_level": {"−1.5 to 0 eV": 0.39, "−0.3 to 0 eV": 0.35, "0 to 0.3 eV": 0.36, "0 to 1.5 eV": 1.19}, "shares_at_the_fermi_level_percent": {"Pa 5f": 56, "U 6d": 14, "Pa 6d": 14, "U 5f": 7, "Se 4p": 6, "the rest": 3}, "states_at_the_fermi_level_per_eV_per_atom_of_its_element": {"Pa 6d": 0.33, "Pa 5f": 1.27, "U 6d": 0.66, "U 5f": 0.32, "Se 4p": 0.042}}, "ground_state": {"method": "r²SCAN", "program": "our DFT code", "energy_above_hull_meV_per_atom": 29, "magnetic_order": "antiferromagnetic", "kind_of_order_is_decided_in_this_method": false}, "notes_on_the_results": {"notes": ["Part of Pa 6d lies far down, among the s bands, which pull its lower mark down to −11.9 eV, and can pull its centre too, which comes out at −4.14 eV, so neither is given as a value.", "Part of U 6d lies far down, among the s bands, which pull its lower mark down to −13.3 eV, and can pull its centre too, which comes out at −4.92 eV, so neither is given as a value.", "Within 1.5 eV of the Fermi level the density of states, per eV and atom and averaged over about 0.1 eV, is highest (2.34) at the upper end of that range. Unaveraged, it is under 0.002, as in a gap or a very light band, from about −2.38 to −0.98 eV.", "The remaining notes are on the crystal's structure and ground state.", "The magnetic order is undecided, since the lowest states are too close to rank with confidence."]}, "run_times": {"this_property": ["Our DFT code, r²SCAN single point with density of states (24 atoms, 9×9×9 k-mesh, 17×17×17 k-mesh for the density of states, spin-polarised): 24 min on 32 vCPUs (Intel Xeon)."]}}